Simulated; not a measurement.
{"formula": "Y3Ga5O12", "space_group": "Ia-3d", "property": "the electronic and static permittivities, Born charges and optical vibrations at Γ", "method": {"name": "the dielectric response, starting from the crystal as relaxed in revPBE", "program": "our DFT code", "run_in": "revPBE", "as_run": ["Our DFT code calculated the response to a field and the vibrations at Γ by perturbation theory in revPBE, for the relaxed crystal."], "by_quantity": ["birefringence: revPBE, of the electrons alone, at long wavelengths; in size", "refractive index: revPBE, of the electrons alone, at long wavelengths"], "in_general": "Perturbation theory gives the electronic permittivity and, except in most magnets, the Born charges. Where it can't take the ground state's functional, another stands in. Harmonic vibrations give the ions' part. Against measurements, r²SCAN's electronic permittivity was typically 5% off (HSE06's 2%), at worst 31% high or 66% low, and the top frequency 3%. Across 120 crystals, r²SCAN's static permittivity was typically 4% off below 20, and 21% above. Our DFT code gives the electrons' response and force constants. A repeat uses VASP. Our own scripts take slopes where runs give only forces or Berry phases, impose symmetry and sum rules, find the modes, and apply Gonze and Lee's formulas."}, "notes": ["Our DFT code calculated the response to a field and the vibrations at Γ by perturbation theory in revPBE, for the relaxed crystal."], "structure": {"cell": {"a": 12.495}, "sites": [["Y", "24c", 0.125, 0, 0.25], ["Ga", "16a", 0, 0, 0], ["Ga", "24d", 0.375, 0, 0.25], ["O", "96h", 0.0265, 0.0551, 0.6507]], "relaxed_in": "revPBE", "starting_structure": "a measured one from the Crystallography Open Database"}, "values": {"electronic_permittivity": 4.18, "static_permittivity": 15.2, "refractive_index": 2.044, "birefringence": 0, "lowest_optical_vibration_at_Γ_in_cm⁻¹": 92, "highest_vibration_at_Γ_without_the_longitudinal_shift_in_cm⁻¹": 693, "highest_vibration_at_Γ_with_the_longitudinal_shift_in_cm⁻¹": 693}, "notes_on_the_results": {"notes": ["Electronic permittivity ε∞, with the ions held: 4.18. Well below the gap and above the vibrations, the mean gives a refractive index of 2.044.", "Born charges in e, as means over directions: Y +3.81, Ga1 +3.38, Ga2 +2.79 (principal values +2.59, +2.59 and +3.19), O −2.21 (principal values −2.58, −2.08 and −1.98).", "Static permittivity, with the ions free and the cell held: 15.2. Of the 11.1 that the ions add to the mean, 3.78 comes from the vibration at 297 cm⁻¹ (kinetic energy 47% O, 31% Ga and 22% Y), 1.30 from that at 344 cm⁻¹ (63% O and 35% Ga) and 1.07 from that at 130 cm⁻¹ (70% Y and 26% Ga). The lowest vibration that adds 0.1 or more is at 92 cm⁻¹ (67% Y and 24% Ga), and adds 0.22. The polar vibrations' mean frequency, weighted by what each adds and taken over inverse squares, is 203 cm⁻¹.", "Optical vibrations at Γ, without the longitudinal shift, run from 92 to 693 cm⁻¹, and number 237. The lowest one's kinetic energy is 67% Y and 24% Ga, and the highest one's 89% O and 10% Ga. With the field that a long polar wave brings, the polar vibrations reach 662 cm⁻¹ at most, so the highest frequency is still the 693 of one that isn't polar."]}, "run_times": {"this_calculation": ["Our DFT code, revPBE DFPT Γ-point phonons, permittivity and Born charges with their ground state (80 atoms, 3×3×3 k-mesh, 4×4×4 k-mesh for the field's response in a reduced basis): 15 min on 32 vCPUs (AMD EPYC)."]}}